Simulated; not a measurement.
{"formula": "Na3LiP2O7", "space_group": "C222_1", "property": "refractive index and optical absorption", "method": {"name": "r²SCAN by independent particles, moved to HSE06's gap, without excitons, local fields, phonons or spin–orbit coupling", "program": "dft", "known_error": "In our tests on 54 crystals with direct gaps over 1.2 eV, it missed the refractive index measured below the gap by 3% on average, while Abbe numbers were about a quarter too high, and absorption near the edge was often only half the measured."}, "notes": ["The onsets share the error of HSE06's gap. In our tests on 19 crystals other than halides to which it gave over 6 eV, HSE06 missed the measured gap, mostly an edge of absorption, by 0.65 eV on average, and was usually too narrow.", "The remaining notes are on the crystal's structure and ground state.", "The gap in r²SCAN is typically 20 to 30% too narrow, by our tests."], "structure": {"cell": {"a": 5.485, "b": 9.108, "c": 12.2}, "sites": [["Na", "4a", 0.1544, 0, 0], ["Na", "8c", 0.1271, 0.3268, 0.8802], ["Li", "4b", 0, 0.0399, 0.25], ["P", "8c", 0.1419, 0.3326, 0.1481], ["O", "4b", 0, 0.4097, 0.25], ["O", "8c", 0.0429, 0.3254, 0.4442], ["O", "8c", 0.147, 0.0621, 0.6276], ["O", "8c", 0.227, 0.1821, 0.1871]], "relaxed_in": "r²SCAN", "starting_structure": "a calculated one from the Materials Project"}, "values": {"refractive_index_at_long_wavelengths": 1.53, "electronic_permittivity": 2.34, "refractive_index_at_589_nm": 1.54, "refractive_index_at_589_nm_by_polarisation": {"along a": 1.54, "along b": 1.54, "along c": 1.53}, "birefringence_at_long_wavelengths": 0.009, "birefringence_at_589_nm": 0.009, "abbe_number": 81, "onset_of_direct_absorption_at_1_per_μm_eV": 8.15, "onset_above_band_gap_eV": 1.22, "onset_of_direct_absorption_at_10_per_μm_eV": 8.64, "direct_absorption_at_589_nm_per_μm": 0, "efficiency_of_an_ideal_solar_cell_0.5_μm_thick_by_direct_absorption_percent": 0.0}, "ground_state": {"method": "r²SCAN", "program": "dft", "energy_above_hull_meV_per_atom": 0, "magnetic_order": "none"}, "notes_on_the_results": {"notes": ["Every transition is moved up by 1.11 eV, which makes the least direct gap 7.04 eV, as in HSE06. The band gap in HSE06 is 6.93 eV, and without phonons nothing is absorbed between the two.", "The transition across r²SCAN's least direct gap, at Γ, is forbidden or nearly so: its Kane energy 2|p|²/m is under 0.01 eV. The first transition at that point whose mean Kane energy is 1 eV or more lies 1.22 eV higher.", "Direct absorption that is under 1 per μm, but can still matter in a thick piece, begins at the least direct gap of 7.04 eV.", "Some polarisation reaches 1 per μm at 8.08 eV, and at 8.20 eV all of them do, a spread of 0.12 eV. By axis, it is first reached at 8.14 eV along a, 8.08 eV along b and 8.20 eV along c.", "Up to 14 eV, the mean ε₂, smoothed, has a peak of 2.9 at 11.6 eV."]}, "run_times": {"this_property": ["HSE06 single point with band energies (26 atoms, 24 k-points, bands at 2 k-points): 30 s on 16 vCPUs (AMD EPYC).", "r²SCAN single point with independent-particle optics, 2 runs (26 atoms, 60 k-points): 36 s (1 k-point for the optics, 50 empty bands) and 17 min (75 empty bands) on 4 vCPUs (AMD EPYC).", "Together these used 78 vCPU-minutes."]}}